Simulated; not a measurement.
{"formula": "Cs2U3HfO12", "space_group": "R-3m", "property": "spin–orbit splittings at the band edges", "method": {"name": "r²SCAN with spin–orbit coupling", "program": "dft", "known_error": "In our tests on 11 semiconductors with no atom heavier than tellurium, r²SCAN's split-off energies were typically 5% under the measured ones (in Carrier and Wei, arXiv:cond-mat/0403409), while its gaps are usually too narrow, and its spin splittings have had only one test against measurement (Sakano et al., arXiv:1205.3005)."}, "notes": ["The bands, and so the gap, were made self-consistent with spin–orbit coupling, with no atom moved.", "The crystal has an inversion, which with time reversal keeps every level twofold, so no band's spins are split.", "Coordinates of k are in the reciprocal axes of the conventional cell.", "The remaining notes are on the crystal's structure and ground state.", "Where empty 5f levels set the gap, that in r²SCAN can be far narrower than a hybrid functional's, and we haven't tested it against measurement.", "With spin–orbit coupling a gap in r²SCAN is usually too narrow, so it needn't be nearer the real one than the gap without."], "values": {"r²SCAN_gap_without_the_coupling_eV": 2.08, "r²SCAN_gap_with_the_coupling_eV": 1.63, "valence_top_at": "Γ", "conduction_bottom_at": "zone-boundary point k = (0, 0, 1.5)", "valence_spin_splitting_meV": 0, "valence_spin_splitting_coefficient_α_eV_Å": 0, "conduction_spin_splitting_meV": 0, "conduction_spin_splitting_coefficient_α_eV_Å": 0}, "structure": {"cell": {"a": 7.924, "c": 18.533}, "sites": [["Cs", "6c", 0, 0, 0.3735], ["U", "9d", 0.5, 0, 0.5], ["Hf", "3a", 0, 0, 0], ["O", "18h", 0.1247, 0.8753, 0.9367], ["O", "18h", 0.1272, 0.8728, 0.1905]], "relaxed_in": "r²SCAN", "starting_structure": "a calculated one from the Alexandria database"}, "ground_state": {"method": "r²SCAN", "program": "dft", "energy_above_hull_meV_per_atom": 0, "magnetic_order": "none"}, "notes_on_the_results": {"notes": ["Without the coupling, neither edge is a threefold level that lies clear of the other bands, so no split-off energy is given."]}, "run_times": {"this_property": ["r²SCAN+SOC single point with band energies (18 atoms, 3×3×3 k-mesh, with a search for the band edges over many further k-points): 11 s on 16 vCPUs (AMD EPYC)."]}}